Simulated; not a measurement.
{"formula": "Sr2Co2O5", "space_group": "Ima2", "property": "relaxed structure and ground state", "method": {"name": "optB88-vdW", "program": "VASP 6.6.1", "in_general": "The crystal is relaxed with density functional theory in VASP, a plane-wave PAW code, using optB88-vdW, a nonlocal van der Waals functional, with spin. DFT starts from a learned potential's guess (PET-MAD or PET-OMat) where that lies near the starting structure, and from the starting structure too where the guess goes far. A few collinear magnetic orders are tried wherever a moment survives, and the relaxation keeps the starting symmetry unless such an order lowers it. All this is at 0 K, for perfectly ordered crystals, without zero-point energy, spin–orbit coupling or a Hubbard U. VASP gives the energies, forces and stresses, and our own optimiser moves the atoms and the cell, with the stress corrected for the finite cutoff.", "caveats": ["This functional's exchange is a GGA's, which makes a magnetic insulator's gap far too narrow, or closes it. In our test rev-vdW-DF2 gave NiCl₂ 1.0 eV, where HSE06 gave 4.2.", "The ground state's runs didn't search the filling of the open d or f shell, so a state of lower energy, perhaps with a gap, may have been missed."]}, "notes": ["This functional's exchange is a GGA's, which makes a magnetic insulator's gap far too narrow, or closes it. In our test rev-vdW-DF2 gave NiCl₂ 1.0 eV, where HSE06 gave 4.2."], "structure": {"cell": {"a": 16.276, "b": 5.412, "c": 5.339}, "sites": [["Sr", "8c", 0.1106, 0.0078, 0], ["Co", "4a", 0, 0, 0.4972], ["Co", "4b", 0.25, 0.5636, 0.0377], ["O", "4b", 0.25, 0.6083, 0.3967], ["O", "8c", 0.0034, 0.7488, 0.249], ["O", "8c", 0.1426, 0.024, 0.4893]], "relaxed_in": "optB88-vdW", "starting_structure": "a measured one from the Crystallography Open Database", "before_relaxation": {"space_group": "Ima2", "cell": {"a": 15.778, "b": 5.574, "c": 5.47}, "sites": [["Sr", "8c", 0.1116, 0.0102, 0], ["Co", "4a", 0, 0, 0.496], ["Co", "4b", 0.25, 0.563, 0.02], ["O", "4b", 0.25, 0.6284, 0.372], ["O", "8c", 0.0055, 0.7456, 0.249], ["O", "8c", 0.1425, 0.0376, 0.504]]}}, "values": {"volume_Å3_per_atom": 13.07, "density_g_per_cm3": 5.27, "formation_energy_eV_per_atom": -2.083, "band_gap_eV": 0.0, "magnetic_order": "ferrimagnetic", "net_spin_moment_μB_per_formula_unit": 1.21, "largest_atomic_spin_moment_μB": 2.45}, "measured": ["Measured at an unlisted temperature: a = 15.778 Å, b = 5.574 Å and c = 5.470 Å (Solid State Sciences 10, 1924, 2008; COD 1528661). The relaxed volume is 2.2% smaller. In the measured cell, the relaxed fractional coordinates put every atom within 0.17 Å of its measured place."], "notes_on_the_results": {"notes": ["Relaxed Sr₂Co₂O₅: space group Ima2, 18 atoms in the primitive cell, 13.07 Å³ per atom, 5.27 g/cm³", "Neighbours: Sr has 9 O at 2.42 to 2.93 Å. Co1 has 6 O (4 at 1.90 and 2 at 2.33 Å) [CoO₆ octahedron, uneven bonds]. Co2 has 4 O (2 at 1.83 and 2 at 1.93 Å) [CoO₄, with angles of 100, 101, 106 and 146°]. O1 has 2 Co at 1.93 Å (120° apart) and 2 Sr at 2.42 Å. O2 has 2 Co at 1.90 Å (177° apart) and 4 Sr (2 at 2.60 and 2 at 2.63 Å). O3 has 2 Co at 1.83 and 2.33 Å (160° apart) and 4 Sr at 2.59 to 2.93 Å. The shortest Sr–Co distance is 3.21 Å, Co–Co 3.35 Å and Sr–Sr 3.60 Å.", "Formation energy: −2.083 eV per atom, from fcc Sr (space group Fm-3m), ferromagnetic hcp Co (space group P6_3/mmc) and O₂ molecules.", "Magnetism: ferrimagnetic, with a net moment of 1.21 μB per formula unit (μ₀M = 0.120 T). Spins are parallel out to 3.80 Å, and opposed in all of the Co1–Co2 pairs at 4.09 Å and in none of the Co2–Co2 pairs at 4.32 Å. The pairs that O bridges at over 140° are Co–O–Co at 3.80 Å (177°), all parallel; and Co–O–Co at 4.09 Å (160°), all opposed. The moments within atomic spheres, whose radii are about 0.4 of each atom's shortest bond and so grow with it, are Co1 −1.93, Co2 2.45, O1 0.35, O2 −0.15, O3 0.20 μB.", "This is the lowest state found from 11 collinear starts. On the structure relaxed from parallel spins, rougher runs with fewer k-points give the states these energies in meV per Co, by the share of pairs that are opposed: this order (none of Co2–Co2 at 3.37 Å, none of Co1–Co1 at 3.81 Å and all of Co1–Co2 at 4.07 Å), −100; all of Co2–Co2 at 3.37 Å, none of Co1–Co1 at 3.81 Å and half of Co1–Co2 at 4.07 Å, −77; none of Co2–Co2 at 3.37 Å, none of Co1–Co1 at 3.81 Å and half of Co1–Co2 at 4.07 Å, −55; parallel, 0; all of Co2–Co2 at 3.37 Å, all of Co1–Co1 at 3.81 Å and all of Co1–Co2 at 4.07 Å, +7.4. With each relaxed and with the full k-points, this state lies 100 meV per Co below parallel spins. The list leaves out further states, from −38 up.", "Band gap (optB88-vdW): none, so it is a metal. The density of states at the Fermi level, averaged over about 0.1 eV, is 0.39 per eV per atom. Its spin polarisation is 61%, in favour of the majority spin."]}, "run_times": {"this_calculation": ["VASP, optB88-vdW single point, 14 runs: from 2.1 min (18 atoms, 64 k-points, spin-polarised, light settings) to 30 min (36 atoms, 32 k-points, spin-polarised, light settings) on 32 vCPUs, summing to 1.9 h.", "The learned potential PET-OMat, finite-difference Hessian to precondition DFT's relaxation, 2 runs (18 atoms): 9 s each on 4 vCPUs (Intel Xeon).", "VASP, optB88-vdW relaxation, 2 runs (18 atoms, 120 k-points, spin-polarised): 17 min (4 steps) and 20 min (5 steps) on 32 vCPUs.", "VASP, optB88-vdW single point with band energies (18 atoms, 192 k-points, bands at 106 k-points, spin-polarised): 12 min on 32 vCPUs (AMD EPYC).", "Together these used 86 vCPU-hours."]}}